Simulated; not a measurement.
{"series": "Selective deposition: Ru(EtCp)(dmpd) [(2,4-dimethylpentadienyl)(ethylcyclopentadienyl)ruthenium], after each inhibitor, on two surfaces. The first is bare Ru(0001), and the second is methylated amorphous SiO₂ (a model of SiOCH), with 2.8 Si–CH₃ and 1.4 OH per nm²", "what_changes": "the inhibitor", "about": "These values are gathered from the members' own records, and the series may have further members that aren't given here. A pair of members is compared in the methods that have both. The methods disagree on it if two put it in opposite orders, each by more than any stated margin, and it's otherwise too close to tell if one is within that margin. Signs are counted likewise. A percentage is null where the mean size is within the margin. Agreement between methods doesn't show that they're right.", "quantities": [{"quantity": "the inhibitor's binding energy on the first clean surface less that on the second, in eV, which is negative where the first binds it more strongly", "methods_and_checks": ["Plane-wave PAW DFT, on periodic slabs. Learned potentials quenched any glass and proposed the poses and paths, and r²SCAN+rVV10 refined the lowest, so it gives the structures, bond lengths and charges. The other functionals' energies are single points on those structures, with hybrids only where the slab has a gap. A lower pose or path may exist, and only a few sorts of first reaction were searched. This method's transition states missed our check against measurements: r²SCAN+rVV10 put 18 of 19, mostly of small molecules on silicon and metals, lower against the gas than experiments do, and was off by 0.38 eV on average (76% of their mean size, or 3.7 decades in a rate at 250 °C), and rev-vdW-DF2 by 0.30 eV (59%). A second check judged r²SCAN+rVV10's mean errors by pass marks that we fixed beforehand. Its measurements are mostly of small molecules, and its desorptions mostly of weakly bound ones, near 200 K. The 55 free-energy barriers to desorption from metals were 22% off, mostly too high, which passes, but is no better than guessing one value for all (rev-vdW-DF2 was 30% off, mostly too low, and misses). Without Au and Ag r²SCAN+rVV10's error is 32%, which would miss. The 31 on bare oxides and graphite were 18% off, which passes (rev-vdW-DF2 was 29% off, and misses). The 20 prefactors of desorption were 1.5 decades off, mostly too high, which only just passes, but is no better than guessing one value for all. The 16 free-energy barriers to a first reaction on metals were 26% off, mostly too low, which misses (rev-vdW-DF2 was 26% off, mostly too low, and misses). The 14 free-energy barriers to a layer's decomposition on metals were 51% off, mostly too high, which misses, and is no better than guessing one value for all (rev-vdW-DF2 was 50% off, and misses). The worst was four times too high, in a perfect layer that left its fragments no free site, and 3 more layers gave no value. The 10 chances that a precursor reacts at a collision were 4.2 decades off, too high in 8, which misses, and is no better than guessing one value for all (rev-vdW-DF2 was 4.0 decades off, too high in 8, and misses). About half of those references are our estimates from the dose that saturates a face, whereas the calculation is for its best site. The 12 chances that H₂ or CH₄ reacts at a collision with a metal were 1.6 decades off, too high in 12, which passes (rev-vdW-DF2 was 1.0 decades off, too high in 10, and passes). The 43 full layers' densities were 27% off, which misses. On metals the outcome was right for 42 of 43 molecules that react on heating, and 18 of 27 that leave whole, which misses. Another 5 of its slowest cases hadn't ended. No rate was checked for a precursor of Mo, Ru or Hf, on a native oxide, or for any precursor on a layer. These are calculated steps on ideal slabs, and no forecast of whether or where a film grows, even where the methods agree. A rule that we built on such steps called 22 of 50 published cases of selective deposition rightly (44%), where always saying “no selectivity” gets 25."], "members": [{"member": "BuSH [butanethiol]", "r²SCAN+rVV10": -1.33, "rev-vdW-DF2": -1.02, "optB88-vdW": -0.75}, {"member": "EtOH [ethanol]", "r²SCAN+rVV10": -0.23, "rev-vdW-DF2": -0.09, "optB88-vdW": 0.01}, {"member": "Hacac [acetylacetone (enol)]", "r²SCAN+rVV10": -1.32, "rev-vdW-DF2": -0.88, "optB88-vdW": -0.51}, {"member": "Si(nPr)(OMe)₃ [trimethoxy(propyl)silane]", "r²SCAN+rVV10": -0.86, "rev-vdW-DF2": -0.5, "optB88-vdW": -0.31}, {"member": "SiMe₂(NMe₂)₂ [bis(dimethylamino)dimethylsilane]", "r²SCAN+rVV10": -1.16, "rev-vdW-DF2": -0.76, "optB88-vdW": -0.56}, {"member": "SiMe₃(NMe₂) [(dimethylamino)trimethylsilane]", "r²SCAN+rVV10": -0.61, "rev-vdW-DF2": -0.31, "optB88-vdW": -0.17}, {"member": "aniline", "r²SCAN+rVV10": -2.55, "rev-vdW-DF2": -2.12, "optB88-vdW": -1.62}, {"member": "butanal", "r²SCAN+rVV10": -0.83, "rev-vdW-DF2": -0.56, "optB88-vdW": -0.28}, {"member": "hexyne [3-hexyne]", "r²SCAN+rVV10": -2.81, "rev-vdW-DF2": -2.48, "optB88-vdW": -2.1}]}]}